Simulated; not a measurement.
{"formula": "Cs2CrPu3O12", "space_group": "C2/m", "property": "orbital make-up of the electronic states", "method": {"name": "r²SCAN+U (U = 1 eV on Cr and 1 eV on Pu), with Löwdin's projections of the states", "program": "dft", "known_error": "We haven't tested it with a U on an f shell, and without a U another choice of orbitals often changes a share by 10 to 60% of itself, and typically moves a centre by 0.1 eV, or by 0.3 for an early metal's d and 0.7 for a metal's p."}, "notes": ["The DFT code projects the states on free atoms' orbitals, made orthogonal by Löwdin's method, and our own script averages over energy, so counts and shares are approximate.", "A shell's centre is the mean energy of the middle 80% of its filled states, over all its element's atoms, and its marks are the means around their 10% and 90% points. Its count includes its share of the bonds, so a formally empty shell has one too.", "What a shell has below the lowest energy that is counted, as in the 2s bands of N, O and F, is left out, so its count can be short.", "Energies are from the valence-band top, and states are counted down to −12 eV, or −17 for Cs 5p. A shell may have gaps between its marks, so its centre is a mean and needn't be a level. Weight in a distant band can pull a mark far out, and the centre too.", "The U lowers the filled states of the shell that it acts on and raises the empty ones, so these figures depend on its size.", "In reality the 5f states of Pu are much changed by spin–orbit coupling and by correlation, which are left out, so their figures are only a rough guide.", "The shares of the highest filled and the lowest empty state are means over any states that are degenerate with them. Those within 0.3 eV can differ, since a flatter band nearby can outweigh that state.", "The rest of the states lies in shells that aren't named, such as most elements' outer s, or in no orbital, as between the atoms. Most metals' empty p shells aren't projected on, so their neighbours' counts and shares take in part of that weight.", "The empty d shell of Cs isn't projected on, so the other atoms' shares take in part of that weight.", "The d shell of Pu is wide enough to take in part of the neighbours' states, so its weight in the filled states can be too high.", "These states are calculated without spin–orbit coupling, which would split Cs 5p.", "The remaining notes are on the crystal's structure and ground state.", "In our tests on oxides, the gap in r²SCAN with a U missed measured ones by 0.5 eV on average, and was about as often too wide as too narrow.", "With spin–orbit coupling a gap in r²SCAN+U is usually too narrow, so it needn't be nearer the real one than the gap without.", "r²SCAN+U can choose the wrong magnetic order, or give one to a crystal that really has none.", "With a U, an order of the d orbitals can distort a crystal far more than it really does."], "caution": "The crystal's structure or ground state is in some doubt; see the notes after the results.", "values": {"filled_shells": {"Cs 5p": {"electrons_per_atom": 5.9, "centre_eV": -7.08, "lower_mark_eV": -7.2, "upper_mark_eV": -6.5}, "Cr 3d": {"electrons_per_atom": 4.0, "centre_eV": -2.49, "lower_mark_eV": -4.8, "upper_mark_eV": -0.3}, "Pu 6d": {"electrons_per_atom": 1.6, "centre_eV": -3.87, "lower_mark_eV": -5.4, "upper_mark_eV": -2.3}, "Pu 5f": {"electrons_per_atom": 4.7, "centre_eV": -2.18, "lower_mark_eV": -3.7, "upper_mark_eV": -0.6}, "O 2p": {"electrons_per_atom": 4.5, "centre_eV": -2.85, "lower_mark_eV": -4.7, "upper_mark_eV": -1.0}}, "shares_within_0.3_eV_of_the_valence_band_top_percent": {"O 2p": 44, "Pu 5f": 26, "Cr 3d": 25, "Pu 6d": 1, "the rest": 3}, "shares_within_0.3_eV_of_the_conduction_band_bottom_percent": {"Pu 5f": 74, "O 2p": 19, "Cr 3d": 2, "Pu 6d": 1, "the rest": 4}, "shares_of_the_highest_filled_state_percent": {"O 2p": 54, "Cr 3d": 31, "Pu 5f": 13, "Pu 6d": 1, "the rest": 2}, "shares_of_the_lowest_empty_state_percent": {"Pu 5f": 76, "O 2p": 17, "Pu 6d": 2, "the rest": 6}, "other_spins_edge_below_the_valence_band_top_eV": 0.6, "other_spins_edge_above_the_conduction_band_bottom_eV": 0.5, "top_and_bottom_have_opposite_spins": false}, "structure": {"cell": {"a": 12.524, "b": 7.863, "c": 7.255, "beta": 120.5}, "sites": [["Cs", "4i", 0.3775, 0, 0.6415], ["Cr", "2a", 0, 0, 0], ["Pu", "2c", 0, 0, 0.5], ["Pu", "4e", 0.25, 0.25, 0], ["O", "4i", 0.0624, 0, 0.3108], ["O", "4i", 0.3211, 0, 0.0493], ["O", "8j", 0.1191, 0.1788, 0.0525], ["O", "8j", 0.1434, 0.2032, 0.6944]], "relaxed_in": "r²SCAN+U (U = 1 eV on Cr and 1 eV on Pu)", "starting_structure": "a calculated one from the Alexandria database"}, "ground_state": {"method": "r²SCAN+U", "program": "dft", "energy_above_hull_meV_per_atom": 189, "magnetic_order": "ferromagnetic"}, "notes_on_the_results": {"notes": ["The highest energy at which Cs 5p holds most of the states is −6.90 eV, and the next band begins 1.20 eV above that.", "The remaining notes are on the crystal's structure and ground state.", "The crystal's relaxation began in space group R-3m with 18 atoms in the primitive cell, and didn't keep that symmetry.", "The ground state's moments on plutonium are the spins alone, without the orbital moments that spin–orbit coupling brings. The real moments on plutonium, and their order, may be quite different, or they may vanish.", "The gap depends on the magnetic order: on the k-points of the final runs in r²SCAN+U, an order with opposed spins at +8.9 meV per Cr or Pu atom has a gap about 0.3 eV wider than the given order's.", "The electrons with a U may settle in several states, and this is the lowest that a search found in this cell."]}, "run_times": {"this_property": ["r²SCAN+U single point with density of states (18 atoms, 5×5×5 k-mesh, 9×9×9 k-mesh for the density of states, spin-polarised): 68 s on 16 vCPUs (AMD EPYC)."]}}